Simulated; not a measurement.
{"formula": "Ca2InSbO6", "space_group": "C2/m", "property": "electric field gradients and quadrupole couplings", "method": {"name": "r²SCAN", "program": "dft", "known_error": "In our tests on 74 crystals, 83 quadrupole couplings of various elements lay typically 10% from the measured ones, and within 25% four times in five, though small ones can be far off."}, "notes": ["The gradients are for atoms at rest. Vzz is the tensor's principal value of largest size. A coupling is the size of eQVzz/h, for the isotope's tabulated quadrupole moment Q (Stone, IAEA, INDC(NDS)-0833, 2021). A site's number counts its element's sites in the structure's order.", "Spin–orbit coupling is left out, which can move the gradients at and beside In and Sb. In our tests it moved some heavy elements' by next to nothing, and Bi's in Bi₂Se₃ by over half.", "The remaining notes are on the crystal's structure and ground state.", "The gap in r²SCAN is typically 20 to 30% too narrow, by our tests."], "caution": "Some of these results are doubtful; see the notes after them.", "values": {"sites": {"Ca": {"Vzz_1e21_V_per_m2": -2.89, "asymmetry": 0.52, "isotope": "43Ca", "quadrupole_coupling_size_MHz": 2.85, "highest_NQR_line_MHz": 0.594}, "In": {"Vzz_1e21_V_per_m2": -2.71, "asymmetry": 0.98, "isotope": "115In", "quadrupole_coupling_size_MHz": 50.7, "highest_NQR_line_MHz": 7.75}, "Sb": {"Vzz_1e21_V_per_m2": -1.1, "asymmetry": 0.72, "Vzz_axis": "along a", "isotope": "121Sb", "quadrupole_coupling_size_MHz": 14.5, "highest_NQR_line_MHz": 4.02}, "O1": {"Vzz_1e21_V_per_m2": 9.61, "asymmetry": 0.07, "isotope": "17O", "quadrupole_coupling_size_MHz": 5.95, "highest_NQR_line_MHz": 1.78}, "O2": {"Vzz_1e21_V_per_m2": 9.16, "asymmetry": 0.01, "isotope": "17O", "quadrupole_coupling_size_MHz": 5.67, "highest_NQR_line_MHz": 1.7}}}, "structure": {"cell": {"a": 9.688, "b": 5.649, "c": 5.622, "beta": 124.76}, "sites": [["Ca", "4i", 0.2483, 0, 0.7257], ["In", "2a", 0, 0, 0], ["Sb", "2d", 0, 0.5, 0.5], ["O", "4i", 0.2635, 0, 0.1516], ["O", "8j", 0.0636, 0.257, 0.3256]], "relaxed_in": "r²SCAN", "starting_structure": "a calculated one from the Alexandria database"}, "ground_state": {"method": "r²SCAN", "program": "dft", "energy_above_hull_meV_per_atom": 32, "magnetic_order": "none"}, "notes_on_the_results": {"notes": ["By Löwdin's projections, Sb's p orbital along the axis of Vzz holds 0.60 electrons, and the two across it 0.60 each on average. These counts move charge from anions to cations, so they compare only between sites with like neighbours, and to about 0.03 electron. In our tests an imbalance of under 0.2 electron followed the gradient poorly.", "Where the asymmetry is near 1, Vzz's sign and axis say little.", "The remaining notes are on the crystal's structure and ground state.", "The crystal lies 32 meV per atom above another structure of this formula, one from OQMD in space group P2_1/c."]}, "run_times": {"this_property": ["r²SCAN single point with electric field gradients (10 atoms, 300 k-points): 13 s on 4 vCPUs (AMD EPYC).", "r²SCAN single point (10 atoms, 300 k-points): 14 s on 4 vCPUs (AMD EPYC).", "Together these used 1.8 vCPU-minutes."]}}